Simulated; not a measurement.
{"formula": "SmF3", "space_group": "Pnma", "property": "effective masses", "method": {"name": "r²SCAN without spin–orbit coupling or phonons, as the bare bands' conductivity masses, averaged over each edge's carriers at 300 K", "program": "Our DFT code and BoltzTraP2 26.3.1"}, "notes": ["A carrier's mass is the harmonic mean over directions.", "The distance to the next band is the least at one k-point, among the states within 0.1 eV of the edge.", "Real 4f levels, which are left out, can lie within the gap, and then take the place of a band edge.", "Coordinates of k are in the reciprocal axes of the conventional cell.", "The remaining notes are on the crystal's structure and ground state.", "Sm is calculated as trivalent, with its 4f electrons held in the core, so their moment and levels are left out. Its PAW file is pslibrary's, regenerated with an added f projector that was set by agreement with VASP.", "Sm's empty 4f level may really lie below the conduction band, and narrow the gap.", "The gap in r²SCAN is usually too narrow, unless a real 4f level lies inside it."], "caution": "Some of these results are doubtful; see the notes after them.", "structure": {"cell": {"a": 6.637, "b": 7.023, "c": 4.385}, "sites": [["Sm", "4c", 0.1318, 0.25, 0.0657], ["F", "4c", 0.4811, 0.25, 0.9241], ["F", "8d", 0.1652, 0.5647, 0.8922]], "relaxed_in": "r²SCAN", "starting_structure": "a measured one from the Crystallography Open Database"}, "values": {"electron_mass_mₑ": 2.3, "electron_masses_by_direction_mₑ": {"along c": 1.4, "along b": 2.0, "along a": 15}, "electron_density_of_states_mass_mₑ": 5.4, "effective_density_of_conduction_states_at_300_K_per_cm3": 3.1e+20, "conduction_bottom_at": "near k = (0.04, 0, 0.47)", "distance_to_the_next_conduction_band_eV": 0.0, "hole_mass_mₑ": 10, "hole_masses_by_direction_mₑ": {"along b": 7.4, "along c": 9.2, "along a": 23}, "hole_density_of_states_mass_mₑ": 22, "effective_density_of_valence_states_at_300_K_per_cm3": 2.5e+21, "valence_top_at": "near k = (0.2, 0, 0.41)", "distance_to_the_next_valence_band_eV": 0.0}, "ground_state": {"method": "r²SCAN", "program": "our DFT code", "energy_above_hull_meV_per_atom": 0, "magnetic_order_without_4f_moments": "none"}, "notes_on_the_results": {"notes": ["The valence band comes within 0.02 eV of its top at a point near k = (0.04, 0, 0.47) too.", "HSE06 puts the conduction bottom at Γ, so the electrons' masses may differ from these.", "HSE06 puts the valence top at Γ, so the holes' masses may differ from these."], "on_the_method": {"known_error": "We have no test on bands as narrow as its holes', whose masses depend strongly on the functional, and whose real carriers often hop as small polarons."}}, "run_times": {"this_property": ["Our DFT code, r²SCAN single point with band energies, 2 runs (16 atoms, 48 k-points): 5 s (bands at 2 k-points) and 15 s (bands at 60 k-points) on 4 vCPUs.", "Our DFT code, r²SCAN single point with band energies, 4 runs (16 atoms, 48 k-points): from 8 s (bands at 254 k-points) to 11 s (bands at 320 k-points) on 16 vCPUs (AMD EPYC), summing to 39 s.", "BoltzTraP2, band interpolation and Boltzmann transport (16 atoms, 16 bands, 550 irreducible k-points): 10 s on 4 vCPUs (AMD EPYC).", "Together these used 12 vCPU-minutes."]}}